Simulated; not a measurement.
{"formula": "Ca3Be2TiSi2As6O20", "space_group": "P-3c1", "property": "refractive index and optical absorption", "method": {"name": "r²SCAN by independent particles, moved to HSE06's gap, without excitons, local fields, phonons or spin–orbit coupling", "program": "dft", "known_error": "In our tests on 54 crystals with direct gaps over 1.2 eV, it missed the refractive index measured below the gap by 3% on average, while Abbe numbers were about a quarter too high, and absorption near the edge was often only half the measured."}, "notes": ["The onsets share the error of HSE06's gap. In our tests on 25 oxides of early transition metals to which it gave 2 to 4 eV, HSE06 missed the measured gap, mostly an edge of absorption, by 0.4 eV on average, and was usually too wide.", "The remaining notes are on the crystal's structure and ground state.", "The gap in r²SCAN is typically 20 to 30% too narrow, by our tests."], "values": {"refractive_index_at_long_wavelengths": 1.84, "electronic_permittivity": 3.38, "refractive_index_at_589_nm": 1.88, "refractive_index_at_589_nm_by_polarisation": {"across c": 1.89, "along c": 1.85}, "birefringence_at_long_wavelengths": 0.045, "birefringence_at_589_nm": 0.045, "abbe_number": 30, "onset_of_direct_absorption_at_1_per_μm_eV": 3.99, "onset_above_band_gap_eV": 0.02, "onset_of_direct_absorption_at_10_per_μm_eV": 4.56, "direct_absorption_at_589_nm_per_μm": 0, "efficiency_of_an_ideal_solar_cell_0.5_μm_thick_by_direct_absorption_percent": 0.0}, "structure": {"cell": {"a": 8.323, "c": 15.299}, "sites": [["Ca", "6f", 0.407, 0, 0.25], ["Be", "4d", "1/3", "2/3", 0.1314], ["Ti", "2a", 0, 0, 0.25], ["Si", "4d", "1/3", "2/3", 0.4269], ["As", "12g", 0.0186, 0.297, 0.6041], ["O", "4d", "1/3", "2/3", 0.0295], ["O", "12g", 0.1082, 0.2217, 0.3241], ["O", "12g", 0.1287, 0.5315, 0.8831], ["O", "12g", 0.1844, 0.4638, 0.6751]], "relaxed_in": "r²SCAN", "starting_structure": "a calculated one from the Materials Project"}, "ground_state": {"method": "r²SCAN", "program": "dft", "energy_above_hull_meV_per_atom": 0, "magnetic_order": "none"}, "notes_on_the_results": {"notes": ["Every transition is moved up by 1.03 eV, which makes the least direct gap 3.97 eV, as in HSE06. That is also its band gap.", "The transition across r²SCAN's least direct gap, at K, is weak: its Kane energy 2|p|²/m is 0.07 eV, as a mean over polarisations (0.10 across c and 0.00 along c). That is summed over the 2 transitions within about 0.03 eV of the lowest. The first transition at that point whose mean Kane energy is 1 eV or more lies 2.49 eV higher.", "Some polarisation reaches 1 per μm at 3.98 eV, and at 4.20 eV all of them do, a spread of 0.22 eV. By axis, it is first reached at 3.98 eV across c and 4.20 eV along c.", "Up to 11 eV, the mean ε₂, smoothed by 0.1 eV, has peaks of 1.4 at 5.0 eV and 3.7 at 7.9 eV."]}, "run_times": {"this_property": ["HSE06 single point with band energies (68 atoms, 9 k-points, bands at 4 k-points): 49 s on 32 vCPUs (AMD EPYC).", "r²SCAN single point with independent-particle optics (68 atoms, 36 k-points, 502 bands, k·p interpolation between the k-points): 1.7 min on 16 vCPUs (Intel Xeon).", "r²SCAN single point with independent-particle optics (68 atoms, 36 k-points, 1 k-point for the optics, 144 empty bands): 48 s on 16 vCPUs (Intel Xeon).", "Together these used 67 vCPU-minutes."]}}